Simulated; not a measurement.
{"formula": "AgCuGa2Se4", "space_group": "I-4", "property": "point defect", "of": {"defect": "Se vacancy"}, "method": {"name": "DD-RSH-CAM supercell at one k-point, with the atoms held where r²SCAN left them after a search in PBEsol, and corrected for its size", "program": "VASP 6.6.1, with our DFT code for the band gap and the permittivities, and pydefect 0.10.1 for the correction", "known_error": "Seven anion vacancies' levels were 0.2 eV from measured ones on average."}, "notes": ["Charges from +2 to −2 were calculated, in a supercell of 48 atoms whose images lie 10.7 Å apart. There, at one mean-value k-point, away from Γ, VASP relaxed 14 defect structures with PBEsol, and then, with r²SCAN, the best at each charge that the defect held. A relaxation stops, often at its first step in the second functional, once it is predicted to gain under 4 meV more in the first or 8 meV in the second, and that gain is counted. One that runs out of steps may have up to 50 meV left. The size correction (after Kumagai and Oba) uses a static permittivity of 11.4 to 11.9 by axis.", "Only the nearest neighbours are listed, so longer bonds may be left out.", "The remaining notes are on the crystal's structure and ground state.", "r²SCAN puts Cu's and Ag's filled d levels too high, so such a compound's gap is typically 0.6 to 1.1 eV too narrow, and can close."], "values": {"host_band_gap_eV": 1.82, "stable_charges": [2, 0, -1], "transition_levels": [{"charges": "+2/0", "above_valence_band_eV": 0.63, "below_conduction_band_eV": 1.18}, {"charges": "0/-1", "above_valence_band_eV": 1.61, "below_conduction_band_eV": 0.21}]}, "structure": {"cell": {"a": 5.785, "c": 11.144}, "sites": [["Ag", "2a", 0, 0, 0], ["Cu", "2c", 0, 0.5, 0.25], ["Ga", "2b", 0, 0, 0.5], ["Ga", "2d", 0, 0.5, 0.75], ["Se", "8g", 0.2352, 0.2361, 0.3682]], "relaxed_in": "r²SCAN", "starting_structure": "a calculated one from the Materials Project"}, "ground_state": {"method": "r²SCAN", "program": "our DFT code", "energy_above_hull_meV_per_atom": 11, "magnetic_order": "none"}, "notes_on_the_results": {"notes": ["VASP then ran DD-RSH-CAM on six of the defect's structures and on the perfect cell, with the atoms held. Those are the states that were stable in r²SCAN or might become so, and the hybrid hasn't tested any other charge. The valence-band top is the perfect cell's highest level, moved by r²SCAN's step from its k-point to the true top, and the gap of 1.8 eV is DD-RSH-CAM's by our DFT code. DD-RSH-CAM's share of exact exchange falls from 100% at short range to 11% at long range, which is the inverse of the crystal's electronic permittivity, and is half way between at 0.4 Å. In our tests DD-RSH-CAM gives Cu₂O its measured gap, but makes those of CuCl, CuBr and CuI 0.5 to 0.8 eV too wide.", "As the Fermi level rises through the gap, the defect's charge goes from +2 to 0, then −1. (+2/0) lies 0.63 eV above the valence-band top and 1.18 eV below the conduction-band bottom. It takes more than one electron at once (negative U), and there the charge +1 lies 0.92 eV higher. (0/−1) lies 1.61 eV above the valence-band top and 0.21 eV below the conduction-band bottom.", "Counting from the valence-band top, the study from r²SCAN's energies, in HSE06's gap of 1.3 eV, has (+2/0) at 0.19 eV; (0/−1) at 1.19 eV. That puts (+2/0) 1.11 eV and (0/−1) 0.11 eV below HSE06's conduction-band bottom.", "At a charge of +2, its 2 nearest Ga (at first 2.43 Å away) move about 0.75 Å outwards, its nearest Cu (at first 2.43 Å away) moves about 0.65 Å outwards, and its nearest Ag (at first 2.61 Å away) moves about 0.5 Å outwards. At a charge of 0, one Ag atom nearby moves 1.4 Å towards the site, and then has 2 Ga at 2.62 to 2.67 Å and 2 Se at 2.97 to 3.02 Å. At a charge of −1, with one unpaired electron and 70% of the atoms' spin on two Ga, two Se and one Ag, one Ag atom nearby moves 1.6 Å towards the site, and then has 2 Ga at 2.58 to 2.63 Å, 1 Cu at 2.94 Å and 1 Se at 3.05 Å."]}, "run_times": {"this_property": ["Our DFT code, r²SCAN DFPT permittivity and Born charges with their ground state (8 atoms, 200 k-points, further k-points of its own for the field's response): 6.6 min on 4 vCPUs (Intel Xeon 6975P-C).", "Our DFT code, RPA@r²SCAN dielectric matrix at one q-point with its ground state (8 atoms, 4 k-points, 778 empty bands, 150 eV screening cutoff): 20 s on 16 vCPUs (Intel Xeon).", "Our DFT code, DD-RSH-CAM single point (8 atoms, 75 k-points): 59 s on 16 vCPUs (Intel Xeon).", "Our DFT code, DD-RSH-CAM's screened stand-in single point with band energies (8 atoms, 75 k-points, bands at 1 k-point): 42 s on 16 vCPUs (AMD EPYC).", "Our DFT code, r²SCAN single point (8 atoms, 4×4×4 k-mesh): 13 s on 4 vCPUs (Intel Xeon).", "Our DFT code, HSE06 single point with band energies (8 atoms, 75 k-points, bands at 1 k-point): 63 s on 16 vCPUs (Intel Xeon).", "Our DFT code, r²SCAN single point with band energies (8 atoms, 5×5×5 k-mesh, bands at 4 k-points): 13 s on 4 vCPUs (Intel Xeon).", "Our DFT code, r²SCAN DFPT Γ-point phonons, permittivity and Born charges with their ground state (8 atoms, 200 k-points, further k-points of its own for the field's response): 2.5 min on 16 vCPUs (AMD EPYC).", "pydefect, finite-size charge corrections, 24 runs: 1 to 4 s each on 4 vCPUs (AMD EPYC), summing to 50 s.", "Its runs, timed or not, include those on the perfect crystal, and the semilocal search for the defect's structures."]}}